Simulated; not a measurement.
{"formula": "Ta3Mo", "space_group": "Cmmm", "property": "relaxed structure and formation energy", "method": {"name": "r²SCAN", "program": "dft", "known_error": "On alloys and other crystals with few anions or none in our tests, it missed measured formation enthalpies by 0.05 eV per atom and volumes by 1.5% on average. Its competing phases and elements may have used any of our builds. Put on one zero, their energies agreed within 0.13 meV per atom in nine of ten, but about one magnetic run in fifty ended in another state."}, "notes": ["A learned potential took the relaxation's first steps, and DFT finished it. No distortion of lower symmetry was looked for, except any that an order of spins or orbitals brings, so the crystal may be unstable against one.", "The values with spin–orbit coupling rest on a further run, with no atom moved. All the others leave it out.", "The hull is built from a list of measured and predicted phases of these elements, in the same method. Most of those were relaxed by a learned potential and then loosely by DFT, which in a few left the potential's cell as it was.", "In our tests the cohesive energies of 22 transition metals missed by 0.4 eV per atom on average, and a compound carries its elements' errors in proportion.", "The states at the Fermi level are averaged over about 0.1 eV.", "A label such as Ta1 counts that element's sites, in the structure's order.", "The formation energy is relative to bcc Ta and bcc Mo."], "values": {"formation_energy_eV_per_atom": -0.094, "energy_above_hull_meV_per_atom": 30, "cohesive_energy_eV_per_atom": 7.47, "band_gap_eV": 0.0, "states_at_fermi_level_per_eV_per_atom": 0.96, "unenhanced_sommerfeld_coefficient_mJ_per_K2_per_mol_of_atoms": 2.27, "density_g_per_cm3": 15.28, "volume_Å3_per_atom": 17.36, "magnetic_order": "none", "formation_energy_with_spin_orbit_eV_per_atom": -0.099, "band_gap_with_spin_orbit_eV": 0.0, "states_at_fermi_level_with_spin_orbit_per_eV_per_atom": 0.99, "dimensions_of_bonding": 3, "is_polar": false, "nearest_neighbours_Å": {"Ta–Mo": 2.8, "Ta–Ta": 2.85}, "neighbours": {"Ta1": "4 Mo at 2.80 Å and 10 Ta (4 at 2.86, 4 at 3.25 and 2 at 3.29 Å)", "Ta2": "4 Mo at 2.80 Å and 10 Ta at 2.85 to 3.48 Å", "Ta3": "11 Ta at 2.85 to 3.25 Å and 3 Mo (1 at 3.26 and 2 at 3.29 Å)", "Mo": "11 Ta (8 at 2.80, 1 at 3.26 and 2 at 3.29 Å) and 3 Mo (2 at 3.25 and 1 at 3.33 Å)"}, "lowest_mixture_of_other_formulas": [{"formula": "Ta5Mo2", "space_group": "C2/m", "share_of_atoms": 0.875, "formation_energy_eV_per_atom": -0.141, "structure_is_from": "Alexandria"}, {"formula": "Ta", "space_group": "P-42_1m", "share_of_atoms": 0.125, "formation_energy_eV_per_atom": -0.01, "lies_below_the_elements_reference": true, "structure_is_from": "the Materials Project"}], "energy_above_that_mixture_meV_per_atom": 30}, "structure": {"cell": {"a": 6.586, "b": 12.992, "c": 3.245}, "sites": [["Ta", "4e", 0.25, 0.25, 0], ["Ta", "4g", 0.2358, 0, 0], ["Ta", "4j", 0, 0.379, 0.5], ["Mo", "4j", 0, 0.128, 0.5]], "relaxed_in": "r²SCAN", "before_relaxation": {"source": "a calculated one from the Alexandria database", "space_group": "Cmmm", "cell": {"a": 6.569, "b": 13.081, "c": 3.267}, "sites": [["Ta", "4e", 0.25, 0.25, 0], ["Ta", "4g", 0.2385, 0, 0], ["Ta", "4j", 0, 0.3779, 0.5], ["Mo", "4j", 0, 0.1274, 0.5]]}}, "notes_on_the_results": {"notes": ["Another structure of this formula, one from Alexandria in space group Immm, lies 22 meV per atom below the crystal. That structure has a formation energy of −0.117 eV per atom and 17.3 Å³ per atom, and is listed with 4 atoms in its primitive cell. On its own mesh of k-points, that structure's gap is zero in r²SCAN.", "No lower state came from starting with parallel or opposed spins."]}, "run_times": {"relaxation_and_ground_state": ["The learned potential PET-MAD, first guess at the structure, which DFT may not use (8 atoms): 8 s on 4 vCPUs (AMD EPYC).", "r²SCAN single point, 16 runs (8 atoms): from 12 s (224 k-points, light settings) to 37 s (224 k-points, spin-polarised, light settings) on 4 vCPUs (Intel Xeon), summing to 5.5 min.", "r²SCAN single point, 4 runs (16 atoms, spin-polarised, light settings): from 6 s (112 k-points) to 23 s (128 k-points) on 16 vCPUs, summing to 58 s.", "r²SCAN relaxation, 2 runs (8 atoms): 9 s (256 k-points, 6 steps) and 17 s (648 k-points, 5 steps) on 16 vCPUs (Intel Xeon).", "r²SCAN single point with band energies (8 atoms, 288 k-points, bands at 265 k-points): 20 s on 16 vCPUs (Intel Xeon).", "r²SCAN single point with density of states (8 atoms, 150 k-points, 1,200-point k-mesh for the density of states): 22 s on 4 vCPUs (Intel Xeon).", "r²SCAN+SOC single point with density of states (8 atoms, 150 k-points, 1,200-point k-mesh for the density of states): 25 s on 16 vCPUs (Intel Xeon).", "Together these used 59 vCPU-minutes."]}}